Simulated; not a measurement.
{"material": "In(101) on TiO₂(110) (rutile structure)", "family": "metal films on oxides and halides", "design": {"metal": "In(101)", "substrate": "TiO2(110)"}, "interface": "In(101) on TiO₂(110) (rutile structure)", "metal_structure": "body-centred tetragonal", "model": "A clean film on a clean face, at 0 K. It is strained to a common cell with at least six of its atoms to a layer, and never to a smaller one or a multiple of that, even where the two lattices match, so it usually meets the face at many different sites. The work of adhesion is the work to part them, or twice the metal's surface energy if that is less. The contact angle follows from it by the Young–Dupré equation.", "method": "r²SCAN+rVV10 with PAW at 450 eV, in the DFT code. The learned potential PET-MAD searched for the face's reconstruction and the film's placing, and DFT relaxed the lowest that it found, with the ceramic's lower half held and the film's outer layers rigid. There is no dipole correction. The ceramic's surface energy is the mean for slabs of six and of seven layers, which give 0.87 and 0.96 J/m², by r²SCAN+rVV10, with its own PAW datasets and a smooth cutoff centred on 540 eV. Those two had every atom free, 0.05 eV of smearing and a dipole correction. Each material's crystal, the ceramic's surface energy, the metal's and an insulator's band edges were calculated once beforehand, and aren't among this design's timed runs. The crystals and edges are from the DFT code, and a surface energy whose method isn't given above is from the DFT code.", "check_against_measurements": {"summary": "The work of adhesion was compared with published wetting, mostly read at second hand (Harding 1970, Ogino 1973, Li 1992, Gladkikh 2015, and others). Nearly all is of liquid drops, whose works were divided by 0.78, the median ratio of the liquids' measured tensions to the calculated surface energies. On 46 pairs, changes were 0.73 J/m² off, against 0.84 for predicting none, but changes of substrate alone were no better than predicting none, and Fe, Co and Ni on silica came out about 1 J/m² too low. So the least change is supported only for a change of metal. A single contact angle, fitted to all pairs, does better, at 0.60. Pairs that reacted in the laboratory were left out, though some are allowed here, such as Ti on MgO. The angle was not scored, and the height and the barrier are unchecked. Three pairs that were found later, on Y₂O₃ and BaTiO₃, were missed by 0.4 to 0.6 J/m², and leave those figures nearly as they are. Only 16 of the listed crystals were compared, so the rest are unchecked, as are films of Sb, Bi and compounds.", "properties": {"work of adhesion": {"bar": "missed, with an error in a change of 0.73 J/m² where at most 0.45 was allowed, and 73% of signs right where 80% were needed", "least_change_taken_as_resolved": "0.8 J/m²"}}, "failed": {"a work of adhesion's change between two substrates": "an error in a change of 0.68 J/m², against a bar of 0.45 and 0.60 for predicting no change"}}, "warnings": ["There is no Hubbard U, and no spin unless the metal is a magnet, so electrons that pass to the oxide's cations are poorly described."], "caution": "Some of these results are doubtful; see the notes after them.", "work_of_adhesion_J_per_m2": null, "work_to_part_J_per_m2": null, "work_to_part_before_sides_relax_J_per_m2": null, "work_to_part_by_PET_MAD_J_per_m2": null, "given_back_as_sides_relax_J_per_m2": null, "contact_angle_degrees": null, "metal_surface_energy_J_per_m2": 0.52, "ceramic_surface_energy_mean_of_both_faces_J_per_m2": 0.91, "first_layer_above_highest_ceramic_atom_angstrom": 2.1, "first_layer_to_nearest_ceramic_atom": {"In–O": {"least_angstrom": 2.21, "mean_angstrom": 2.79, "film_atoms": 10, "film_atoms_near_the_least": 6, "near_means_within_angstrom": 0.35}, "In–Ti": {"least_angstrom": 3.56, "mean_angstrom": 3.74, "film_atoms": 10, "film_atoms_near_the_least": 10, "near_means_within_angstrom": 0.35}}, "in_the_top_angstrom_of_a_cell_of_the_bare_face": "1 O", "area_angstrom2": 95.7, "film_principal_strains": [0.0576, -0.0478], "angle_as_laid_between_film_shortest_in_plane_bond_and_face_shortest_repeat_degrees": 23.7, "k_mesh": [4, 2, 1], "electron_barrier_with_HSE06_edges_eV": null, "ceramic_HSE06_gap_on_its_mesh_eV": 3.39, "barrier_range_over_the_middle_atoms_eV": null, "barrier_definition": "The bulk's HSE06 conduction edge, lined up on the electrostatic potential at the slab's middle atoms, less the slab's r²SCAN+rVV10 Fermi level. The range is the span of those atoms' line-ups. That span is between single sites of a thin, relaxed slab, and isn't the mean's error. In 173 test designs the innermost atoms alone moved the mean by at most about 0.25 eV.", "bulk_HSE06_and_r2SCAN_edges_seconds_on_16_CPUs": 7, "structure_relaxed_by_PET_MAD": {"cell_angstrom": [[-6.482, 0.0, 0.0], [0.0, -14.759, 0.0], [0.0, 0.0, 30.365]], "elements": ["O", "O", "O", "O", "O", "Ti", "Ti", "Ti", "Ti", "Ti", "Ti", "Ti", "Ti", "Ti", "Ti", "O", "O", "O", "O", "O", "O", "O", "O", "O", "O", "O", "O", "O", "O", "O", "O", "O", "O", "O", "O", "Ti", "Ti", "Ti", "Ti", "Ti", "Ti", "Ti", "Ti", "Ti", "Ti", "O", "O", "O", "O", "O", "O", "O", "O", "O", "O", "O", "O", "O", "O", "O", "O", "O", "O", "O", "O", "Ti", "Ti", "Ti", "Ti", "Ti", "Ti", "Ti", "Ti", "Ti", "Ti", "O", "O", "O", "O", "O", "O", "O", "O", "O", "O", "O", "O", "O", "O", "O", "In", "In", "In", "In", "In", "In", "In", "In", "In", "In", "In", "In", "In", "In", "In", "In", "In", "In", "In", "In", "In", "In", "In", "In", "In", "In", "In", "In", "In", "In", "In", "In", "In", "In", "In", "In", "In", "In", "In", "In"], "positions_angstrom": [[-3.239, -11.798, 5.5], [-3.239, -8.846, 5.5], [-3.239, -5.894, 5.5], [-3.239, -2.942, 5.5], [-3.239, -14.75, 5.5], [-6.48, -11.805, 6.844], [-6.48, -8.854, 6.844], [-6.48, -5.902, 6.844], [-6.48, -2.95, 6.844], [-6.48, -14.757, 6.844], [-3.239, -10.316, 6.58], [-3.239, -7.364, 6.58], [-3.239, -4.412, 6.58], [-3.239, -1.46, 6.58], [-3.239, -13.268, 6.58], [-5.279, -10.324, 6.556], [-5.279, -7.372, 6.556], [-5.279, -4.42, 6.556], [-5.279, -1.468, 6.556], [-5.279, -13.275, 6.556], [-1.199, -10.323, 6.554], [-1.199, -7.371, 6.554], [-1.199, -4.42, 6.554], [-1.199, -1.468, 6.554], [-1.199, -13.275, 6.554], [-3.239, -11.806, 8.021], [-3.239, -8.854, 8.021], [-3.239, -5.902, 8.021], [-3.239, -2.95, 8.021], [-3.239, -14.758, 8.021], [-6.482, -11.806, 8.69], [-6.482, -8.854, 8.69], [-6.482, -5.902, 8.69], [-6.482, -2.95, 8.69], [-6.482, -14.758, 8.69], [-3.241, -11.807, 9.963], [-3.241, -8.856, 9.963], [-3.241, -5.904, 9.963], [-3.241, -2.952, 9.963], [-3.241, 0.0, 9.963], [0.0, -10.331, 9.963], [0.0, -7.38, 9.963], [0.0, -4.428, 9.963], [0.0, -1.476, 9.963], [0.0, -13.283, 9.963], [-1.972, -10.331, 9.963], [-1.972, -7.38, 9.963], [-1.972, -4.428, 9.963], [-1.972, -1.476, 9.963], [-1.972, -13.283, 9.963], [-4.509, -10.331, 9.963], [-4.509, -7.38, 9.963], [-4.509, -4.428, 9.963], [-4.509, -1.476, 9.963], [-4.509, -13.283, 9.963], [-6.481, -11.808, 11.275], [-6.481, -8.856, 11.285], [-6.48, -5.904, 11.279], [-6.481, -2.952, 11.281], [-6.479, -14.759, 11.283], [-3.244, -11.811, 12.039], [-3.245, -8.869, 12.024], [-3.24, -5.909, 12.027], [-3.249, -2.955, 12.019], [-3.238, 0.006, 12.028], [-6.482, -11.805, 13.109], [-6.483, -8.849, 13.12], [-6.484, -5.901, 13.11], [-6.482, -2.95, 13.113], [-6.478, -14.762, 13.116], [-3.242, -10.274, 13.299], [-3.24, -7.324, 13.347], [-3.242, -4.385, 13.301], [-3.238, -1.442, 13.334], [-3.236, -13.254, 13.312], [-5.253, -10.338, 13.424], [-5.261, -7.381, 13.43], [-5.256, -4.429, 13.419], [-5.255, -1.479, 13.421], [-5.253, -13.28, 13.435], [-1.231, -10.34, 13.43], [-1.234, -7.377, 13.419], [-1.23, -4.434, 13.422], [-1.225, -1.476, 13.421], [-1.23, -13.281, 13.423], [-3.234, -11.814, 14.632], [-3.246, -8.855, 14.564], [-3.27, -5.898, 14.576], [-3.218, -2.952, 14.561], [-3.25, -14.763, 14.565], [-6.884, -14.637, 16.786], [-6.596, -8.887, 16.805], [-8.126, -11.741, 16.391], [-10.186, -14.782, 16.717], [-5.961, -17.682, 16.823], [-7.444, -5.811, 16.739], [-9.849, -8.883, 16.755], [-4.921, -11.826, 16.359], [-9.141, -17.747, 16.699], [-4.29, -5.877, 16.58], [-7.614, -16.766, 19.521], [-6.946, -10.886, 19.496], [-8.829, -13.8, 19.409], [-4.357, -16.812, 19.485], [-6.288, -4.979, 19.554], [-8.293, -7.938, 19.461], [-10.186, -10.959, 19.316], [-5.599, -13.799, 19.535], [-9.544, -5.018, 19.434], [-5.049, -7.98, 19.526], [-5.969, -16.029, 22.166], [-5.32, -10.125, 22.166], [-7.265, -13.077, 22.166], [-9.21, -16.029, 22.166], [-4.672, -4.221, 22.166], [-6.617, -7.173, 22.166], [-8.561, -10.125, 22.166], [-10.506, -13.077, 22.166], [-7.913, -4.221, 22.166], [-9.858, -7.173, 22.166], [-7.649, -15.14, 24.865], [-7.001, -9.237, 24.865], [-8.945, -12.188, 24.865], [-4.408, -15.14, 24.865], [-6.353, -18.092, 24.865], [-8.297, -6.285, 24.865], [-10.242, -9.237, 24.865], [-5.704, -12.188, 24.865], [-9.594, -18.092, 24.865], [-5.056, -6.285, 24.865]]}, "structure_relaxed_by_DFT": {"cell_angstrom": [[-6.482, 0.0, 0.0], [0.0, -14.759, 0.0], [0.0, 0.0, 30.365]], "elements": ["O", "O", "O", "O", "O", "Ti", "Ti", "Ti", "Ti", "Ti", "Ti", "Ti", "Ti", "Ti", "Ti", "O", "O", "O", "O", "O", "O", "O", "O", "O", "O", "O", "O", "O", "O", "O", "O", "O", "O", "O", "O", "Ti", "Ti", "Ti", "Ti", "Ti", "Ti", "Ti", "Ti", "Ti", "Ti", "O", "O", "O", "O", "O", "O", "O", "O", "O", "O", "O", "O", "O", "O", "O", "O", "O", "O", "O", "O", "Ti", "Ti", "Ti", "Ti", "Ti", "Ti", "Ti", "Ti", "Ti", "Ti", "O", "O", "O", "O", "O", "O", "O", "O", "O", "O", "O", "O", "O", "O", "O", "In", "In", "In", "In", "In", "In", "In", "In", "In", "In", "In", "In", "In", "In", "In", "In", "In", "In", "In", "In", "In", "In", "In", "In", "In", "In", "In", "In", "In", "In", "In", "In", "In", "In", "In", "In", "In", "In", "In", "In"], "positions_angstrom": [[-3.239, -11.798, 5.5], [-3.239, -8.846, 5.5], [-3.239, -5.894, 5.5], [-3.239, -2.942, 5.5], [-3.239, -14.75, 5.5], [-6.48, -11.805, 6.844], [-6.48, -8.854, 6.844], [-6.48, -5.902, 6.844], [-6.48, -2.95, 6.844], [-6.48, -14.757, 6.844], [-3.239, -10.316, 6.58], [-3.239, -7.364, 6.58], [-3.239, -4.412, 6.58], [-3.239, -1.46, 6.58], [-3.239, -13.268, 6.58], [-5.279, -10.324, 6.556], [-5.279, -7.372, 6.556], [-5.279, -4.42, 6.556], [-5.279, -1.468, 6.556], [-5.279, -13.275, 6.556], [-1.199, -10.323, 6.554], [-1.199, -7.371, 6.554], [-1.199, -4.42, 6.554], [-1.199, -1.468, 6.554], [-1.199, -13.275, 6.554], [-3.239, -11.806, 8.021], [-3.239, -8.854, 8.021], [-3.239, -5.902, 8.021], [-3.239, -2.95, 8.021], [-3.239, -14.758, 8.021], [-6.482, -11.806, 8.69], [-6.482, -8.854, 8.69], [-6.482, -5.902, 8.69], [-6.482, -2.95, 8.69], [-6.482, -14.758, 8.69], [-3.241, -11.807, 9.963], [-3.241, -8.856, 9.963], [-3.241, -5.904, 9.963], [-3.241, -2.952, 9.963], [-3.241, 0.0, 9.963], [0.0, -10.331, 9.963], [0.0, -7.38, 9.963], [0.0, -4.428, 9.963], [0.0, -1.476, 9.963], [0.0, -13.283, 9.963], [-1.972, -10.331, 9.963], [-1.972, -7.38, 9.963], [-1.972, -4.428, 9.963], [-1.972, -1.476, 9.963], [-1.972, -13.283, 9.963], [-4.509, -10.331, 9.963], [-4.509, -7.38, 9.963], [-4.509, -4.428, 9.963], [-4.509, -1.476, 9.963], [-4.509, -13.283, 9.963], [-6.483, -11.806, 11.308], [-6.483, -8.856, 11.318], [-6.481, -5.903, 11.312], [-6.485, -2.951, 11.313], [-6.48, -14.755, 11.316], [-3.244, -11.804, 12.019], [-3.244, -8.861, 12.012], [-3.235, -5.898, 12.009], [-3.251, -2.952, 12.007], [-3.238, 0.018, 12.011], [-6.488, -11.805, 13.116], [-6.482, -8.849, 13.124], [-6.483, -5.9, 13.116], [-6.488, -2.95, 13.118], [-6.48, -14.762, 13.122], [-3.244, -10.304, 13.294], [-3.236, -7.359, 13.34], [-3.243, -4.418, 13.284], [-3.244, -1.476, 13.344], [-3.239, -13.295, 13.283], [-5.251, -10.333, 13.444], [-5.259, -7.376, 13.442], [-5.255, -4.421, 13.437], [-5.256, -1.474, 13.435], [-5.252, -13.271, 13.451], [-1.235, -10.332, 13.451], [-1.235, -7.373, 13.437], [-1.235, -4.428, 13.439], [-1.23, -1.466, 13.432], [-1.236, -13.274, 13.446], [-3.241, -11.797, 14.599], [-3.248, -8.847, 14.543], [-3.277, -5.894, 14.55], [-3.218, -2.94, 14.542], [-3.26, -14.755, 14.542], [-6.993, -14.809, 16.911], [-6.59, -9.017, 16.952], [-8.169, -11.833, 16.384], [-10.229, -14.768, 16.711], [-5.883, -17.827, 16.9], [-7.538, -5.932, 16.806], [-9.816, -8.877, 16.75], [-4.908, -11.844, 16.31], [-9.107, -17.73, 16.686], [-4.295, -5.889, 16.565], [-7.631, -16.826, 19.498], [-7.025, -10.998, 19.477], [-8.788, -13.799, 19.438], [-4.364, -16.83, 19.489], [-6.246, -5.04, 19.527], [-8.278, -7.984, 19.502], [-10.267, -10.983, 19.302], [-5.52, -13.817, 19.475], [-9.51, -5.023, 19.438], [-5.012, -7.984, 19.503], [-5.957, -16.001, 22.102], [-5.309, -10.097, 22.102], [-7.253, -13.049, 22.102], [-9.198, -16.001, 22.102], [-4.66, -4.194, 22.102], [-6.605, -7.146, 22.102], [-8.55, -10.097, 22.102], [-10.494, -13.049, 22.102], [-7.901, -4.194, 22.102], [-9.846, -7.146, 22.102], [-7.637, -15.113, 24.802], [-6.989, -9.209, 24.802], [-8.934, -12.161, 24.802], [-4.396, -15.113, 24.802], [-6.341, -18.064, 24.802], [-8.285, -6.257, 24.802], [-10.23, -9.209, 24.802], [-5.693, -12.161, 24.802], [-9.582, -18.064, 24.802], [-5.044, -6.257, 24.802]]}, "notes_on_the_results": {"warnings": ["The film lies on a thinner slab than the surface energy is for. It was also relaxed on six and on seven layers, but its interface rearranged on only one of those, so they give no mean."], "why_null": "Values of work_of_adhesion_J_per_m2, work_to_part_J_per_m2, work_to_part_before_sides_relax_J_per_m2, work_to_part_by_PET_MAD_J_per_m2, given_back_as_sides_relax_J_per_m2, contact_angle_degrees, electron_barrier_with_HSE06_edges_eV and barrier_range_over_the_middle_atoms_eV that aren't known to be sound are left out."}, "run_times": ["search of a film's placings with PET-MAD (130 atoms): 138 s on 16 vCPUs (AMD EPYC).", "r²SCAN+rVV10 relaxation of a slab, 5 runs (40 to 130 atoms): 43 to 347 s each on 16 vCPUs (AMD EPYC, Intel Xeon).", "r²SCAN+rVV10 levels of a slab (130 atoms): 77 s on 16 vCPUs (AMD EPYC)."]}